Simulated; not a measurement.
{"material": "HfSi₂ on InP(001)", "family": "semiconductors under one contact", "design": {"semiconductor": "InP", "face": "(001)", "contact": "HfSi2"}, "name": "HfSi₂ on InP(001)", "semiconductor": "InP", "semiconductor_face": "(001)", "contact": "HfSi2", "contact_structure": "C49", "contact_space_group": "Cmcm", "spin": "none, so any magnetic order is left out", "terminating_element": null, "segregated_element": null, "method": "Periodic cells of alternating semiconductor and contact, each with two interfaces and its own orientation of the contact, which takes the strain. The learned potential PET-MAD chose each cell's endings and arrangement. Our DFT code then relaxed all but the semiconductor's middle in r²SCAN (PAW, 480 eV). A barrier joins r²SCAN's Fermi level to the bulk's HSE06 band edges through the electrostatic potential in that middle, with spin–orbit coupling in the valence edge. It and the interface energy are means of the cell's two interfaces. The interface energy is against the bulk semiconductor and the strained contact, whose strain energy is the learned potential's, at the chemical potentials given, which are in the middle of any range that is left free, and against the pure element for any added atoms. That with no reservoir has each cell at the potentials that favour it least, of those that the two crystals allow. A relaxation has settled once its forces are under 0.12 eV/Å and the next step promises under 0.03 eV, or once they are under 0.35 eV/Å and two steps have gained under 0.03 eV.", "check_against_measurements": {"summary": "The calculated electron barriers were compared with 84 published values, for cleanly laid metals and a few silicides on 16 semiconductors, and their difference between two semiconductors under one contact was 0.42 eV off (root mean square), or 0.38 eV without two partly finished cases. Diamond, SiC, GaN and ZnO were then set aside, as their barriers had been 0.6 to 1.2 eV off in separate checks of changing the contact, and on the other eleven it was 0.30 eV off, against 0.58 eV for predicting none, with barriers that were 0.16 eV too low on average, and nearly 0.4 eV on ZnS, ZnTe and CdTe. The difference between two contacts on one III–V crystal was worse than predicting none, and so was that between two nitrides or other such compounds on Si or Ge. On Ge, counting a later comparison, six of the seven contacts that were calculated under 0.35 eV measure 0.49 to 0.60. The ordered alloys, InAs, GaSb, AlSb, AlP, BP, BAs, BeTe, CdSe, the polar faces of CdS, compound contacts on any of these but Si and Ge, hole barriers, interface energies and the effect of changing the face are unchecked.", "properties": {"electron barrier": {"bar": "missed, with an error in a change of 0.42 eV, against a bar of 0.40 and 1.50 for predicting no change, once two partly finished cases are counted", "least_change_taken_as_resolved": "0.45 eV"}}, "failed": {"a barrier's change between two contacts on one III–V crystal": "an error in a change of 0.22 eV, against a bar of 0.40 and 0.17 for predicting no change", "a barrier's change between two nitrides or other such compounds on Si or Ge": "an error in a change of 0.36 eV, against a bar of 0.40 and 0.26 for predicting no change"}}, "notes": ["with one cell, the barrier is that of the arrangement found, and another search could give a different one", "every interface is clean and at 0 K; the search lets the outer 3 to 4 Å of each crystal mix, which for a reactive metal can take up most or all of the contact, as that may be only 11 Å thick", "the search is short and can miss the lowest arrangement, and the barriers have no image lowering or band bending", "the k-mesh is shifted to leave out the zone's centre, so states at a band's very edge aren't sampled; a negative barrier means that the Fermi level lies in the band, and its size is rough", "VASP supplied the band edges' small steps from the k-mesh to the true extrema, and the spin–orbit shift"], "caution": "Some of these results are doubtful; see the notes after them.", "electron_barrier_eV": 0.38, "hole_barrier_eV": 0.96, "hse06_band_gap_eV": 1.34, "interface_energy_J_per_m2": 0.09, "interface_energy_with_no_reservoir_J_per_m2": 0.75, "values_are": "means over the cells", "cells_without_a_result": 0, "barrier_standard_error_eV": 0.14, "barrier_standard_error_is": "from the 0.14 eV by which such a contact's cells usually scatter", "chemical_potentials_against_the_elements_eV": {"In": -0.38, "P": -0.38, "Hf": -0.84, "Si": -0.42}, "cells": [{"contact_face": "(010)", "contact_strains_percent": [2.5, 2.1], "area_angstrom2": 69.7, "formula": "Hf20In33P37Si30", "electron_barrier_eV": 0.38, "hole_barrier_eV": 0.96, "interface_energy_J_per_m2": 0.09, "k_mesh": [4, 4, 1], "largest_force_eV_per_angstrom": 0.078, "relaxation_settled": true, "thickest_mixed_layer_angstrom": 0.0, "contact_atoms": 50, "contact_atoms_over_3.6_angstrom_from_the_semiconductors": 20, "structure_from_the_learned_potential": {"lattice_angstrom": [[8.349, 0.0, 0.0], [0.0, 8.349, 0.0], [-3.22, 2.718, 37.917]], "species": ["Si", "Si", "Si", "Si", "Si", "Si", "Si", "Si", "Si", "Si", "Hf", "Hf", "Hf", "Hf", "Hf", "P", "P", "P", "In", "P", "In", "In", "In", "In", "P", "P", "P", "P", "In", "In", "In", "In", "P", "P", "P", "P", "In", "In", "In", "In", "P", "P", "P", "P", "In", "In", "In", "In", "P", "P", "P", "P", "In", "In", "In", "In", "P", "P", "P", "P", "In", "In", "In", "In", "P", "P", "P", "P", "In", "In", "In", "In", "P", "P", "P", "P", "In", "In", "In", "In", "P", "P", "P", "P", "P", "Hf", "Hf", "Hf", "Hf", "Hf", "Si", "Si", "Si", "Si", "Si", "Si", "Si", "Si", "Si", "Si", "Hf", "Hf", "Hf", "Hf", "Hf", "Si", "Si", "Si", "Si", "Si", "Si", "Si", "Si", "Si", "Si", "Hf", "Hf", "Hf", "Hf", "Hf"], "cartesian_positions_angstrom": [[1.547, 6.886, -15.426], [8.262, 1.865, -15.418], [2.404, 1.024, -15.421], [4.897, 0.208, -15.415], [0.714, 4.375, -15.417], [7.429, 7.726, -15.41], [3.245, 3.537, -15.35], [4.085, 6.041, -15.35], [5.74, 2.719, -15.337], [6.583, 5.211, -15.314], [2.262, 5.26, -13.346], [0.761, 0.202, -13.326], [5.791, 7.041, -13.295], [7.548, 3.457, -13.288], [4.019, 1.747, -13.261], [3.23, 7.639, -12.536], [6.632, 1.071, -12.522], [1.57, 2.656, -12.502], [4.854, 4.428, -12.334], [8.309, 6.088, -12.255], [2.016, 6.398, -10.411], [6.261, 6.221, -10.401], [5.65, 1.944, -10.29], [2.645, 2.179, -10.24], [6.313, 4.091, -8.95], [2.021, 0.08, -8.867], [2.175, 4.301, -8.888], [6.205, 8.257, -8.825], [4.251, 4.206, -7.387], [4.114, 8.298, -7.356], [0.048, 4.161, -7.439], [-0.05, 8.373, -7.366], [4.177, 6.245, -5.873], [4.174, 2.085, -5.93], [-0.001, 6.249, -5.929], [0.003, 2.109, -5.908], [6.262, 2.087, -4.428], [6.262, 6.262, -4.428], [2.087, 2.087, -4.428], [2.087, 6.262, -4.428], [6.262, 4.174, -2.952], [6.262, 0.0, -2.952], [2.087, 4.174, -2.952], [2.087, 0.0, -2.952], [0.0, 8.349, -1.476], [0.0, 4.174, -1.476], [4.174, 8.349, -1.476], [4.174, 4.174, -1.476], [0.0, 2.087, 0.0], [0.0, 6.262, 0.0], [4.174, 2.087, 0.0], [4.174, 6.262, 0.0], [2.087, 6.262, 1.476], [2.087, 2.087, 1.476], [6.262, 6.262, 1.476], [6.262, 2.087, 1.476], [2.087, 0.0, 2.952], [2.087, 4.174, 2.952], [6.262, 0.0, 2.952], [6.262, 4.174, 2.952], [4.174, 4.174, 4.428], [4.174, 8.349, 4.428], [0.0, 4.174, 4.428], [0.0, 0.0, 4.428], [4.174, 6.261, 5.914], [4.175, 2.086, 5.934], [0.003, 6.262, 5.925], [-0.0, 2.087, 5.864], [6.309, 2.004, 7.369], [6.251, 6.167, 7.4], [2.039, 2.174, 7.368], [2.1, 6.36, 7.408], [6.088, 8.257, 8.868], [6.463, 4.071, 8.876], [2.26, 4.266, 8.872], [1.888, 0.111, 8.884], [4.356, 3.556, 10.239], [3.998, 0.633, 10.242], [8.108, 8.291, 10.396], [0.236, 4.216, 10.402], [0.015, 6.264, 12.238], [6.8, 1.229, 12.474], [1.585, 2.94, 12.483], [4.993, 4.603, 12.495], [3.391, 7.916, 12.497], [4.189, 2.084, 13.244], [2.529, 5.418, 13.289], [5.854, 7.101, 13.291], [7.508, 3.719, 13.316], [0.872, 0.454, 13.318], [0.84, 4.605, 15.38], [7.537, 7.914, 15.38], [6.698, 5.432, 15.382], [1.687, 7.092, 15.381], [5.037, 0.42, 15.381], [3.346, 3.754, 15.382], [5.851, 2.901, 15.388], [4.189, 6.26, 15.387], [2.526, 1.269, 15.39], [0.018, 2.088, 15.418], [3.36, 7.931, 17.467], [6.696, 1.239, 17.48], [5.022, 4.587, 17.468], [1.69, 2.927, 17.481], [0.02, 6.258, 17.48], [4.19, 2.085, 18.186], [7.531, 3.752, 18.187], [5.863, 7.089, 18.186], [2.522, 5.432, 18.187], [0.858, 0.41, 18.192], [2.523, 1.254, 19.736], [5.86, 2.922, 19.722], [4.192, 6.263, 19.732], [0.855, 4.596, 19.732], [7.535, 7.927, 19.735], [3.356, 3.769, 20.439], [6.708, 5.425, 20.429], [5.013, 0.414, 20.424], [1.696, 7.1, 20.472], [0.019, 2.081, 20.427]]}, "structure_relaxed_in_r2scan": {"lattice_angstrom": [[8.349, 0.0, 0.0], [0.0, 8.349, 0.0], [-3.239, 2.76, 38.0]], "species": ["Si", "Si", "Si", "Si", "Si", "Si", "Si", "Si", "Si", "Si", "Hf", "Hf", "Hf", "Hf", "Hf", "P", "P", "P", "In", "P", "In", "In", "In", "In", "P", "P", "P", "P", "In", "In", "In", "In", "P", "P", "P", "P", "In", "In", "In", "In", "P", "P", "P", "P", "In", "In", "In", "In", "P", "P", "P", "P", "In", "In", "In", "In", "P", "P", "P", "P", "In", "In", "In", "In", "P", "P", "P", "P", "In", "In", "In", "In", "P", "P", "P", "P", "In", "In", "In", "In", "P", "P", "P", "P", "P", "Hf", "Hf", "Hf", "Hf", "Hf", "Si", "Si", "Si", "Si", "Si", "Si", "Si", "Si", "Si", "Si", "Hf", "Hf", "Hf", "Hf", "Hf", "Si", "Si", "Si", "Si", "Si", "Si", "Si", "Si", "Si", "Si", "Hf", "Hf", "Hf", "Hf", "Hf"], "cartesian_positions_angstrom": [[1.571, 6.845, -15.454], [8.278, 1.835, -15.442], [2.41, 0.977, -15.439], [4.904, 0.166, -15.42], [0.739, 4.327, -15.447], [7.451, 7.696, -15.43], [3.26, 3.492, -15.372], [4.097, 5.99, -15.374], [5.757, 2.685, -15.357], [6.584, 5.176, -15.344], [2.271, 5.225, -13.384], [0.758, 0.165, -13.359], [5.853, 7.021, -13.294], [7.588, 3.407, -13.326], [4.013, 1.678, -13.268], [3.191, 7.549, -12.48], [6.643, 1.074, -12.528], [1.608, 2.6, -12.519], [4.901, 4.388, -12.395], [8.328, 6.077, -12.273], [1.931, 6.501, -10.38], [6.233, 6.243, -10.413], [5.652, 1.953, -10.297], [2.629, 2.207, -10.238], [6.311, 4.108, -8.945], [2.002, 0.14, -8.812], [2.182, 4.36, -8.907], [6.186, 8.271, -8.81], [4.255, 4.236, -7.396], [4.11, 8.314, -7.342], [0.052, 4.188, -7.453], [-0.077, 8.401, -7.344], [4.175, 6.259, -5.865], [4.17, 2.111, -5.935], [-0.003, 6.266, -5.929], [0.0, 2.143, -5.905], [6.262, 2.087, -4.428], [6.262, 6.262, -4.428], [2.087, 2.087, -4.428], [2.087, 6.262, -4.428], [6.262, 4.174, -2.952], [6.262, 0.0, -2.952], [2.087, 4.174, -2.952], [2.087, 0.0, -2.952], [0.0, 8.349, -1.476], [0.0, 4.174, -1.476], [4.174, 8.349, -1.476], [4.174, 4.174, -1.476], [0.0, 2.087, 0.0], [0.0, 6.262, 0.0], [4.174, 2.087, 0.0], [4.174, 6.262, 0.0], [2.087, 6.262, 1.476], [2.087, 2.087, 1.476], [6.262, 6.262, 1.476], [6.262, 2.087, 1.476], [2.087, 0.0, 2.952], [2.087, 4.174, 2.952], [6.262, 0.0, 2.952], [6.262, 4.174, 2.952], [4.174, 4.174, 4.428], [4.174, 8.349, 4.428], [0.0, 4.174, 4.428], [0.0, 0.0, 4.428], [4.176, 6.262, 5.906], [4.176, 2.087, 5.938], [0.002, 6.262, 5.922], [0.002, 2.087, 5.857], [6.319, 2.001, 7.37], [6.252, 6.154, 7.4], [2.034, 2.174, 7.37], [2.101, 6.37, 7.402], [6.068, 8.251, 8.842], [6.493, 4.06, 8.88], [2.289, 4.272, 8.843], [1.863, 0.115, 8.882], [4.372, 3.558, 10.24], [3.988, 0.618, 10.239], [8.066, 8.278, 10.383], [0.29, 4.24, 10.383], [0.011, 6.26, 12.212], [6.818, 1.199, 12.458], [1.556, 2.972, 12.458], [4.968, 4.598, 12.49], [3.407, 7.922, 12.489], [4.189, 2.085, 13.231], [2.53, 5.439, 13.292], [5.845, 7.083, 13.292], [7.506, 3.704, 13.324], [0.871, 0.466, 13.324], [0.837, 4.605, 15.383], [7.541, 7.916, 15.383], [6.69, 5.432, 15.381], [1.687, 7.089, 15.38], [5.034, 0.414, 15.376], [3.344, 3.757, 15.375], [5.843, 2.902, 15.379], [4.19, 6.259, 15.389], [2.534, 1.266, 15.38], [0.015, 2.085, 15.408], [3.356, 7.933, 17.486], [6.69, 1.25, 17.486], [5.02, 4.587, 17.485], [1.692, 2.92, 17.485], [0.015, 6.26, 17.49], [4.186, 2.082, 18.208], [7.529, 3.758, 18.195], [5.86, 7.094, 18.204], [2.522, 5.426, 18.194], [0.851, 0.413, 18.2], [2.52, 1.241, 19.773], [5.859, 2.923, 19.762], [4.183, 6.26, 19.771], [0.853, 4.599, 19.761], [7.534, 7.928, 19.776], [3.344, 3.751, 20.485], [6.7, 5.426, 20.47], [5.021, 0.413, 20.473], [1.687, 7.092, 20.514], [0.024, 2.096, 20.47]]}}], "notes_on_the_results": {"notes": ["in cell 1 the two interfaces together are rich in the semiconductor's anions, as the search could choose among a face's endings and add atoms; a real contact with fewer to draw on could have another barrier", "the search could add or remove atoms at the chemical potentials given, as if from a reservoir, and the interface energy includes what that gained; had the two crystals been their only source, with pure elements left over, the same cells would give 0.75 J/m², or less if those elements reacted in turn"]}, "run_times": ["structure search with the learned potential PET-MAD (120 atoms): 1,136 s on 16 vCPUs (AMD EPYC).", "r²SCAN relaxation in our DFT code (120 atoms): 125 s on 16 vCPUs (AMD EPYC).", "r²SCAN single point in our DFT code (120 atoms): 478 s on 16 vCPUs (AMD EPYC)."]}